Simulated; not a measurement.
{"formula": "YOF", "space_group": "Pbca", "property": "dielectric response", "method": {"name": "r²SCAN perturbation theory, at 0 K", "program": "dft", "known_error": "In our tests against measurements, in r²SCAN, electronic permittivities of main-group and closed-shell compounds were typically 4% too high (65 crystals), and static ones under 20 were 4% off (85, mostly measured at room temperature)."}, "notes": ["The indices and the reflectance, at normal incidence, hold well below the gap and above the vibrations, and the polarisability is by Clausius and Mossotti's relation. A single permittivity is a mean over directions, and the single index and the reflectance follow from the mean electronic permittivity. The principal indices are listed lowest first, and the birefringence is their spread.", "Tensors have x along a and y in the plane of a and b, and a Born tensor is that of the atom at its site's listed position, with a row for each direction of the field. An element's sites are numbered in the structure's order.", "The listed frequencies are harmonic, at Γ and transverse, with each degenerate set given once. Stability away from Γ wasn't calculated.", "The remaining notes are on the crystal's structure and ground state.", "The gap in r²SCAN is typically 20 to 30% too narrow, by our tests."], "structure": {"cell": {"a": 5.427, "b": 10.813, "c": 10.738}, "sites": [["Y", "8c", 0.2115, 0.0139, 0.1257], ["Y", "8c", 0.2407, 0.2367, 0.3758], ["O", "8c", 0.0078, 0.6321, 0.5048], ["O", "8c", 0.019, 0.625, 0.2419], ["F", "8c", 0.0084, 0.6161, 0.9922], ["F", "8c", 0.0118, 0.1253, 0.742]], "relaxed_in": "r²SCAN", "starting_structure": "a calculated one from the Open Quantum Materials Database"}, "values": {"static_permittivity": 13.1, "electronic_permittivity": 3.27, "ionic_permittivity": 9.78, "refractive_index": 1.81, "principal_refractive_indices": [1.787, 1.815, 1.826], "birefringence": 0.039, "reflectance_below_the_gap": 0.083, "electronic_polarisability_Å3_per_formula_unit": 4.05, "static_permittivity_tensor": [[13.6, 0, 0], [0, 11.9, 0], [0, 0, 13.6]], "electronic_permittivity_tensor": [[3.29, 0, 0], [0, 3.19, 0], [0, 0, 3.33]], "born_charges_e": [{"site": "Y1", "mean": 3.69, "tensor": [[3.64, 0.03, 0.23], [0.01, 3.62, 0.33], [0.32, 0.43, 3.81]]}, {"site": "Y2", "mean": 3.75, "tensor": [[3.87, -0.22, 0.09], [-0.33, 3.59, 0.32], [0.06, 0.44, 3.8]]}, {"site": "O1", "mean": -2.33, "tensor": [[-2.15, -0.04, 0.12], [0.06, -2.4, -0.01], [0.06, 0, -2.45]]}, {"site": "O2", "mean": -2.35, "tensor": [[-2.61, 0.14, -0.02], [0.04, -1.95, 0.04], [0.02, 0.07, -2.49]]}, {"site": "F1", "mean": -1.39, "tensor": [[-1.53, -0.01, -0.04], [-0.05, -1.3, -0.01], [-0.02, 0.01, -1.34]]}, {"site": "F2", "mean": -1.37, "tensor": [[-1.22, 0.03, -0.01], [0.02, -1.57, 0.01], [0.01, -0.02, -1.33]]}], "infrared_active_frequencies_cm-1": [96, 97, 110, 118, 136, 150, 153, 161, 166, 175, 181, 196, 196, 206, 215, 216, 219, 222, 226, 230, 234, 238, 243, 247, 252, 258, 295, 304, 313, 316, 319, 326, 342, 353, 358, 373, 375, 375, 381, 384, 433, 436, 451, 455, 465, 502, 516, 564, 572, 573, 592], "permittivity_that_each_adds": [0.0, 0.0, 0.04, 0.19, 0.15, 0.03, 0.08, 0.0, 0.09, 0.01, 0.35, 0.1, 0.0, 0.01, 0.13, 0.01, 0.14, 0.01, 0.03, 0.01, 2.13, 0.07, 0.01, 1.06, 0.22, 2.08, 0.01, 0.05, 0.01, 0.06, 0.01, 1.09, 0.0, 0.1, 0.01, 0.0, 0.4, 0.01, 0.02, 0.82, 0.04, 0.01, 0.09, 0.03, 0.0, 0.0, 0.06, 0.0, 0.0, 0.0, 0.0], "other_optical_frequencies_cm-1": [79, 87, 88, 95, 100, 100, 111, 121, 129, 131, 134, 135, 150, 152, 152, 153, 158, 169, 172, 172, 177, 180, 185, 190, 192, 194, 197, 211, 212, 214, 217, 220, 221, 222, 229, 230, 232, 232, 235, 238, 241, 248, 249, 253, 293, 296, 302, 319, 320, 321, 321, 322, 327, 338, 340, 341, 346, 348, 350, 353, 353, 366, 375, 376, 380, 410, 412, 418, 423, 423, 425, 431, 437, 441, 444, 445, 447, 460, 464, 480, 488, 515, 550, 550, 554, 579, 582, 587, 589, 592], "highest_polar_longitudinal_frequency_cm-1": 595}, "measured": ["Measured on YOF (orthorhombic): refractive index 1.76 (at 589 nm)."], "ground_state": {"method": "r²SCAN", "program": "dft", "energy_above_hull_meV_per_atom": 23, "magnetic_order": "none"}, "notes_on_the_results": {"notes": ["Of the 9.78 that the ions add to the mean permittivity, 2.13 comes from the vibration at 234 cm⁻¹ (kinetic energy 64% F and 32% Y), 2.08 from that at 258 cm⁻¹ (64% F, 23% Y and 12% O) and 1.09 from that at 326 cm⁻¹ (75% O and 15% F). The lowest vibration that adds 0.1 or more is at 118 cm⁻¹ (55% F and 42% Y), and adds 0.19. The polar vibrations' mean frequency, weighted by what each adds and taken over inverse squares, is 243 cm⁻¹.", "The lowest optical vibration's kinetic energy is 62% F and 34% Y, and the highest one's 95% O.", "The structure's symmetry forbids piezoelectricity.", "The remaining notes are on the crystal's structure and ground state.", "The crystal lies 23 meV per atom above another structure of this formula, a measured one (COD 2106385) in space group R-3m."]}, "run_times": {"this_property": ["r²SCAN DFPT Γ-point phonons, permittivity and Born charges with their ground state (48 atoms, 24 k-points, further k-points of its own for the field's response): 3.3 min on 16 vCPUs (AMD EPYC)."]}}